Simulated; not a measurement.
{"formula": "RbKPuCl6", "space_group": "Cc", "property": "Bader charges", "method": {"name": "r²SCAN+U (U = 1 eV on Pu), with Bader's analysis of the density", "program": "our DFT code", "known_error": "In our tests on over 100 crystals, our DFT code's and VASP's mean charges of an element differed by 0.01 e in the median, and by about 0.3 e at most, in perchlorates, where our DFT code's match a calculation with all the electrons."}, "notes": ["A Bader charge is not an oxidation state: in a salt it's usually smaller, and in an alloy it also counts how the atoms share the space.", "Our own script averages the atoms' charges, and gives any maximum of the density on a bond between two like atoms of a non-metal or metalloid to those atoms.", "The values leave out spin–orbit coupling.", "The remaining notes are on the crystal's structure and ground state.", "An order of f orbitals can distort a crystal far more here than it really does.", "r²SCAN+U can choose the wrong magnetic order, or give one to a crystal that really has none."], "caution": "The crystal's structure or ground state is in some doubt; see the notes after the results.", "structure": {"cell": {"a": 7.4, "b": 12.985, "c": 11.573, "beta": 90.22}, "sites": [["Rb", "4a", 0, 0.0106, 0], ["K", "4a", 0.002, 0.3258, 0.26], ["Pu", "4a", 0.0019, 0.3437, 0.863], ["Cl", "4a", 0.062, 0.1685, 0.7596], ["Cl", "4a", 0.2115, 0.109, 0.2449], ["Cl", "4a", 0.2188, 0.4571, 0.7393], ["Cl", "4a", 0.2701, 0.2918, 0.9968], ["Cl", "4a", 0.2959, 0.2585, 0.5043], ["Cl", "4a", 0.4484, 0.0135, 0.9768]], "relaxed_in": "r²SCAN+U (U = 1 eV on Pu)", "starting_structure": "a calculated one from the Alexandria database"}, "values": {"mean_charges_e": {"Rb": 0.89, "K": 0.9, "Pu": 2.28, "Cl": -0.68}, "mean_basin_volumes_Å3": {"Rb": 29.0, "K": 23.5, "Pu": 17.9, "Cl": 34.5}}, "ground_state": {"method": "r²SCAN+U", "program": "our DFT code", "energy_above_hull_meV_per_atom": 5, "magnetic_order": "ferromagnetic", "kind_of_order_is_decided_in_this_method": false}, "notes_on_the_results": {"notes": ["The remaining notes are on the crystal's structure and ground state.", "The crystal's relaxation moved far from the starting structure.", "The crystal's relaxation began in space group P-31c with 18 atoms in the primitive cell, and didn't keep that symmetry.", "The ground state's moments on plutonium are the spins alone, without the orbital moments that spin–orbit coupling brings. The real moments on plutonium, and their order, may be quite different, or they may vanish.", "The magnetic order is undecided, since the lowest states are too close to rank with confidence. The spins lie 7.1 Å or more apart and hardly couple, so they would be paramagnetic at all but the lowest temperatures."]}, "run_times": {"this_property": ["Our DFT code, r²SCAN+U single point with Bader charges (18 atoms, 75 k-points, spin-polarised): 84 s on 16 vCPUs (Intel Xeon)."]}}